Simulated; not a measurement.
{"formula": "MnNi5Te", "space_group": "P4/mmm", "property": "Bader charges", "method": {"name": "r²SCAN, with Bader's analysis of the density", "program": "our DFT code", "known_error": "In our tests on over 100 crystals, our DFT code's and VASP's mean charges of an element differed by 0.01 e in the median, and by about 0.3 e at most, in perchlorates, where our DFT code's match a calculation with all the electrons."}, "notes": ["Sites are numbered by element in the order of the structure's list, and are given only where an element's atoms differ by 0.05 e or more.", "A Bader charge is not an oxidation state: in a salt it's usually smaller, and in an alloy it also counts how the atoms share the space.", "Our own script averages the atoms' charges, and gives any maximum of the density on a bond between two like atoms of a non-metal or metalloid to those atoms.", "Electrons between the atoms, as in an electride, count as an atom's unless the density has a maximum there.", "The values leave out spin–orbit coupling.", "The remaining notes are on the crystal's structure and ground state.", "r²SCAN can give a metal moments that are too large, or that the real one lacks, and can choose the wrong order."], "caution": "The crystal's structure or ground state is in some doubt; see the notes after the results.", "values": {"mean_charges_e": {"Mn": 0.71, "Ni": -0.13, "Te": -0.07}, "charges_of_unlike_sites_e": {"Ni1": -0.17, "Ni2": -0.12}, "mean_basin_volumes_Å3": {"Mn": 10.2, "Ni": 12.1, "Te": 21.9}}, "structure": {"cell": {"a": 3.602, "c": 7.137}, "sites": [["Mn", "1a", 0, 0, 0], ["Ni", "1c", 0.5, 0.5, 0], ["Ni", "4i", 0, 0.5, 0.2444], ["Te", "1d", 0.5, 0.5, 0.5]], "relaxed_in": "r²SCAN", "starting_structure": "a calculated one from the Alexandria database"}, "ground_state": {"method": "r²SCAN", "program": "our DFT code", "energy_above_hull_meV_per_atom": 108, "magnetic_order": "ferromagnetic", "kind_of_order_is_decided_in_this_method": false}, "notes_on_the_results": {"notes": ["The remaining notes are on the crystal's structure and ground state.", "The magnetic order is undecided, since the lowest states are too close to rank with confidence."]}, "run_times": {"this_property": ["Our DFT code, r²SCAN single point with Bader charges (7 atoms, 968 k-points, spin-polarised): 1.7 min on 4 vCPUs (AMD EPYC)."]}}